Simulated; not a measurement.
{"formula": "Mg5Se4S", "space_group": "Immm", "property": "point defect", "of": {"defect": "N on S's site"}, "method": {"name": "r²SCAN supercell at one k-point, searched from several starting structures in PBEsol, corrected for its size, and set against HSE06's band edges", "program": "VASP 6.6.1, with our DFT code for the band edges and the permittivity, and pydefect 0.10.1 for the correction", "known_error": "Twenty-four acceptors' levels were 0.26 eV from measured ones on average, and mostly too deep, and localised holes were up to 0.8 eV too deep; formation energies were 0.5 eV off for Schottky and Frenkel pairs, nearly all in halides, and a like calculation of neutral oxygen vacancies was 0.8 eV off."}, "notes": ["Charges from +1 to −1 were calculated, in a supercell of 60 atoms whose images lie 11.5 Å apart. There, at one mean-value k-point, away from Γ, VASP relaxed ten defect structures with PBEsol, and then, with r²SCAN, the best at each charge that the defect held. A relaxation stops, often at its first step in the second functional, once it is predicted to gain under 4 meV more in the first or 8 meV in the second, and that gain is counted. One that runs out of steps may have up to 50 meV left. The size correction (after Kumagai and Oba) uses a static permittivity of 16.7 to 18.6 by axis.", "Aligned by the mean electrostatic potential, HSE06's valence-band top lies 0.33 eV below r²SCAN's, and its conduction-band bottom 0.10 eV below r²SCAN's, whose gap is 2.47 eV with the supercell's settings. Unless it is said below, a deep level stays put while those edges move, so its depth changes by that edge's shift.", "The remaining notes are on the crystal's structure and ground state.", "The gap in r²SCAN is typically 20 to 30% too narrow, by our tests."], "caution": "Some of these results are doubtful; see the notes after them.", "values": {"host_band_gap_eV": 2.69, "stable_charges": [0, -1], "further_charges_may_be_stable": true, "transition_levels": [{"charges": "0/-1", "above_valence_band_eV": 0.16, "below_conduction_band_eV": 2.53, "kind": "hole localised at the defect"}], "formation_energy_with_fermi_level_at_valence_band_top_eV": {"+1": 2.58, "0": 2.31, "-1": 2.48}, "formation_energy_with_fermi_level_in_mid_gap_eV": 1.13, "growth_for_these_energies": {"favours_the_defect": "most", "chemical_potentials_from_elements_at_0_K_eV": {"N": -1.03, "S": -2.5}, "in_equilibrium_with": ["the phases into which the crystal would decompose, in its place", "N₂ gas at 1000 K and 1 bar", "solid MgS from the Materials Project", "solid Mg₃N₂ from the Materials Project"]}, "unpaired_electrons": {"0": 1, "-1": 0}, "capture_of_a_carrier": {"charge_before": 0, "captures": "electron", "zero_phonon_line_eV": 2.53, "relaxation_energy_eV": 0.88, "mean_phonon_energy_meV": 29, "huang_rhys_factor": 30.3, "classical_barrier_to_nonradiative_capture_eV": 0.77, "emission_peak_if_radiative_eV": 1.65, "emission_width_at_300_K_eV": 0.53}}, "structure": {"cell": {"a": 3.83, "b": 5.422, "c": 19.167}, "sites": [["Mg", "2a", 0, 0, 0], ["Mg", "4i", 0, 0, 0.2016], ["Mg", "4i", 0, 0, 0.4055], ["Se", "4j", 0.5, 0, 0.0991], ["Se", "4j", 0.5, 0, 0.302], ["S", "2d", 0.5, 0, 0.5]], "relaxed_in": "r²SCAN", "starting_structure": "a calculated one from the Alexandria database"}, "ground_state": {"method": "r²SCAN", "program": "our DFT code", "energy_above_hull_meV_per_atom": 17, "magnetic_order": "none"}, "notes_on_the_results": {"notes": ["At the level (0/−1) the hole is localised on a single N (one with 6 Mg neighbours). Its energy is taken from the orbital that it empties, in the distorted cell with that orbital filled, since r²SCAN would spread it out, and moves with the valence-band top from r²SCAN to HSE06. It isn't known whether the defect can turn positive, since no starting structure put a second hole into the first one's distortion.", "At a charge of −1, it has 6 Mg at 2.18 to 2.27 Å, where S had 6 Mg at 2.64 to 2.71 Å. At a charge of 0 the defect has the localised hole. 63% of its orbital is on one N. The N's 6 bonds to Mg, of 2.18 to 2.27 Å, change by between −0.02 and +0.54 Å.", "At a charge of +1 it or the atoms near it can rearrange, but the best such structure that was found misses being stable by 0.26 eV where it comes nearest: it has 1 S at 1.88 Å and 4 Mg at 2.17 to 2.20 Å, where S had 6 Mg at 2.64 to 2.71 Å (of which 2 Mg are now 3.99 Å away), and lies 1.2 Å off the site, and 2 Mg atoms have moved 0.8 Å towards the defect's site.", "These energies put the crystal 17 meV per atom above its competing phases of other formulas, which is within the functional's error, so it is taken as level with them, which narrows the chemical potentials' range or fixes them.", "At a charge of 0 the defect can capture an electron from the conduction-band bottom, which frees 2.53 eV. The atoms then move, by 4.0 amu^½ Å in mass-weighted distance, and give 0.88 eV to phonons, so the emission peaks at 1.65 eV. Of that relaxation, 0.23 eV is the correction for the cell's size, mostly for the ions' polarisation beyond it. The motion and its forces are only those within the cell. By the forces that set off that motion, the phonons' mean energy is 29 meV, and so the Huang–Rhys factor is 30. That makes the band 0.38 eV wide at half its height in the cold, and 0.53 eV at 300 K. The two states' parabolas cross 0.77 eV up, which is the classical barrier to capture without light. Any error in HSE06's gap passes into these energies. Stiff modes rule the phonons' mean energy, so the Huang–Rhys factor is a lower bound. In our tests in GaN, this method's emission peaks were 0.15 to 0.9 eV too low.", "N₂ is taken as no richer than at 1000 K and 1 bar, and all else is at 0 K. With the Fermi level less than 0.21 eV below the conduction-band bottom its energy is below zero, so it would form until it had pushed the Fermi level back.", "Only the nearest neighbours are listed, so longer bonds may be left out. HSE06 often makes so wide a gap too narrow, by a few tenths of an eV or, in the widest, by over 2 eV, so levels may lie further from one edge or both than is given, and one just inside the true gap may be missed. The edges' error also passes into the formation energies of charged states, and of those with a shallow or localised carrier."]}, "run_times": {"this_property": ["Our DFT code, r²SCAN single point (10 atoms, 48 k-points): 8 s on 4 vCPUs (AMD EPYC).", "Our DFT code, HSE06 single point with band energies (10 atoms, 64 k-points, bands at 1 k-point): 61 s on 16 vCPUs (AMD EPYC).", "Our DFT code, r²SCAN single point with band energies (10 atoms, 144 k-points, bands at 4 k-points): 11 s on 4 vCPUs (AMD EPYC).", "Our DFT code, r²SCAN DFPT Γ-point phonons, permittivity and Born charges with their ground state (10 atoms, 80 k-points, further k-points of its own for the field's response): 34 s on 16 vCPUs (AMD EPYC).", "pydefect, finite-size charge corrections, 16 runs: 2 to 4 s each on 4 vCPUs, summing to 41 s.", "Its runs, timed or not, include those on the perfect crystal, and any on an element, but not those behind its hull of competing phases."]}}